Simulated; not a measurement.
{"formula": "Pr2O2Se", "space_group": "P-3m1", "property": "Seebeck coefficient against doping and temperature", "of": {"carriers": "holes"}, "method": {"name": "Boltzmann equation at a constant relaxation time, on r²SCAN's bands with spin–orbit coupling", "program": "VASP 6.6.1 and BoltzTraP2 26.3.1", "known_error": "In our only tests with gaps over 1 eV in r²SCAN, on three oxides and TiCoSb, whose gaps reach 2.2 eV, it fell short of all 14 measured coefficients, typically by a third."}, "notes": ["The bands are VASP's, with its own PAW files, since our DFT code can't give spin–orbit coupling with the PAW files that we made to hold 4f in the core. So their gap without the coupling can differ from the ground state's.", "BoltzTraP2 interpolated the bands from 144 k-points that symmetry leaves distinct, and misses further points near the edges by about 1 meV.", "Each mass is that of one parabolic band with as many holes and the same conductivity or Seebeck coefficient.", "The values without an axis are for grains of all orientations side by side.", "While one sign of carrier conducts, the coefficient depends on how the relaxation time changes with energy, and not on its length. The second set of values has scattering in proportion to the density of states, which in doped crystals missed measurements by more, nearly always falling short, and sometimes had the wrong sign.", "The highest power factor is sought among the dopings of 10¹⁷ to 10²¹ per cm³ that give the coefficient the carriers' own sign, and leave the Fermi level within 0.5 eV of the gap.", "Doping only moves the Fermi level in the static crystal's bands, which is crude at 10²¹ per cm³. Phonon drag and polarons are left out, and whether the crystal can be so doped or so heated isn't calculated.", "The remaining notes are on the crystal's structure and ground state.", "Pr is calculated as trivalent, with its 4f electrons held in the core, so their moment and levels are left out. Its PAW file is pslibrary's, regenerated with an added f projector that was set by agreement with VASP.", "Pr's filled 4f level can really lie above the anions' bands, and narrow the gap greatly.", "The gap in r²SCAN is usually too narrow, unless a real 4f level lies inside it."], "caution": "The crystal's structure or ground state is in some doubt; see the notes after the results.", "structure": {"cell": {"a": 4.047, "c": 7.104}, "sites": [["Pr", "2d", "1/3", "2/3", 0.288], ["O", "2d", "1/3", "2/3", 0.6256], ["Se", "1a", 0, 0, 0]], "relaxed_in": "r²SCAN", "starting_structure": "a measured one from the Crystallography Open Database"}, "values": {"net_doping_per_cm3": [1e+18, 1e+19, 1e+20, 1e+21], "seebeck_coefficient_microvolt_per_K": {"300 K": [491, 296, 130, 39], "600 K": [595, 398, 211, 80], "900 K": [658, 460, 268, 114]}, "seebeck_coefficient_with_scattering_by_density_of_states_microvolt_per_K": {"300 K": [425, 233, 76, 4], "600 K": [524, 328, 146, 27], "900 K": [584, 387, 197, 52]}, "seebeck_coefficient_by_axis_microvolt_per_K": {"a": {"300 K": [493, 298, 132, 39], "600 K": [598, 400, 214, 81], "900 K": [660, 463, 271, 115]}, "c": {"300 K": [475, 280, 107, 32], "600 K": [564, 366, 179, 61], "900 K": [623, 426, 234, 95]}}, "conductivity_over_relaxation_time_1e18_per_ohm_m_s": {"300 K": [0.033, 0.32, 3.0, 21], "600 K": [0.028, 0.28, 2.7, 21], "900 K": [0.025, 0.25, 2.4, 20]}, "conductivity_over_relaxation_time_by_axis_1e18_per_ohm_m_s": {"a": {"300 K": [0.044, 0.44, 4.1, 30], "600 K": [0.039, 0.39, 3.8, 30], "900 K": [0.035, 0.35, 3.4, 28]}, "c": {"300 K": [0.0097, 0.095, 0.78, 3.2], "600 K": [0.0069, 0.068, 0.6, 3.1], "900 K": [0.0052, 0.052, 0.48, 3.0]}}, "fermi_level_below_the_valence_band_top_eV": {"300 K": [-0.08, -0.02, 0.07, 0.28], "600 K": [-0.23, -0.11, 0.03, 0.26], "900 K": [-0.4, -0.22, -0.03, 0.24]}, "conductivity_mass_in_electron_masses": {"300 K": [0.86, 0.87, 0.94, 1.3], "600 K": [0.99, 1.0, 1.0, 1.4], "900 K": [1.1, 1.1, 1.2, 1.4]}, "seebeck_mass_in_electron_masses": {"300 K": [0.98, 0.99, 1.1, 1.3], "600 K": [1.1, 1.1, 1.1, 1.4], "900 K": [1.2, 1.2, 1.2, 1.4]}, "highest_power_factor_over_relaxation_time_1e10_W_per_m_K2_s": {"300 K": 5.1, "600 K": 14, "900 K": 26}, "doping_at_that_power_factor_per_cm3": {"300 K": 1e+20, "600 K": 3e+20, "900 K": 9e+20}, "seebeck_coefficient_at_that_power_factor_microvolt_per_K": {"300 K": 115, "600 K": 137, "900 K": 120}, "gap_of_these_bands_eV": 2.39}, "ground_state": {"method": "r²SCAN", "program": "our DFT code", "energy_above_hull_meV_per_atom": 0, "magnetic_order_without_4f_moments": "none"}, "notes_on_the_results": {"notes": ["The bands have a gap of 2.39 eV, against a gap of 2.54 eV without spin–orbit coupling. The 4f electrons of Pr are held in the core. That leaves out their moments, which would scatter the carriers, and their levels, which may lie in the gap and trap them.", "Within 0.3 eV of their top, the valence bands have maxima at A (one valley) and at A (one valley, 0.27 eV lower). Valleys with a barrier of under 15 meV between them count as one.", "The remaining notes are on the crystal's structure and ground state.", "Learned potentials relaxed some other structures of this formula and put them higher, and DFT didn't calculate them, so one may still be lower."]}, "run_times": {"this_property": ["VASP, r²SCAN single point, 2 runs (5 atoms): 18 s (75 k-points, light settings) and 36 s (243 k-points) on 4 vCPUs (Intel Xeon).", "VASP, r²SCAN single point with band energies (5 atoms, 144 k-points, bands at 104 k-points): 93 s on 4 vCPUs (Intel Xeon).", "VASP, r²SCAN+SOC single point with band energies, 3 runs (5 atoms, 144 k-points): from 2.7 min (bands at 38 k-points) to 5.0 min (bands at 92 k-points) on 16 vCPUs, summing to 12 min.", "BoltzTraP2, band interpolation and Boltzmann transport (5 atoms, 4 bands, 144 irreducible k-points): 6 s on 4 vCPUs (AMD EPYC).", "BoltzTraP2, band interpolation and search for valleys (5 atoms, 4 bands, 144 irreducible k-points): 3 s on 4 vCPUs (AMD EPYC).", "Together these used 3.3 vCPU-hours."]}}